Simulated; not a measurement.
{"molecule": "MnH(CO)2", "what": "How dicarbonylhydridomanganese ionises, takes up an electron and breaks into ions, in the gas", "formula": "C2HMnO2", "ligands": {"CO": "carbonyl"}, "about": "Each species is calculated as one molecule in vacuum, in its lowest form found. Molecules are chosen to fill series, and some have never been made.", "series": ["The ions of MH(CO)2, in the gas", "The ions of Mn(CO)2X, in the gas", "The ions of MnH(CO)ₙ, in the gas", "Ions by the loss of H from MH(CO)2, in the gas", "Ions by the loss of X from Mn(CO)2X, in the gas", "Ions by the loss of H from MnH(CO)ₙ, in the gas", "Ions by the loss of CO from MH(CO)2, in the gas", "Ions by the loss of CO from Mn(CO)2X, in the gas", "Ions by the loss of CO from MnH(CO)ₙ, in the gas"], "method": {"program": "PySCF 2.15.1, with density fitting. Our own code converges most of its orbitals, by direct minimisation, moves the atoms, and does some of its sums in a faster order.", "structures": "Relaxed in ωB97X-D3(BJ) and def2-TZVP (def2-SVP on C and H past 12 atoms), with core potentials beyond Kr, and with diffuse s and p functions for an anion. Differences of its forces gave the harmonic vibrations. Hirshfeld's charges and spins rest on spherical, spin-restricted Hartree–Fock atoms in their ground configurations, with fractional fillings.", "search": "A neutral's shapes, conformers and spins were searched with the learned potential OrbMol-v2, and then with DFT. Each ion was relaxed in its likely spins, first in def2-SVP, from the neutral's structure, from forms that the potential proposed and, with up to 8 atoms, from stretched and bent ones. It's the lowest form that any start reached, even if its bonds changed. Other isomers weren't searched for, and may lie lower.", "energies": "Differences of single points on those structures, with all electrons and scalar relativity (X2C), in x2c-TZVPPall with diffuse s, p and d functions (on H, x2c-TZVPall with a diffuse s). Each electronic state is the lowest found in ωB97X-D3(BJ), and the other methods start from it. Open shells are unrestricted, and so is a singlet where that was found to lower it. The main method is ωB97M-V, whose VV10 term is added after convergence, and B2GP-PLYP is a double hybrid. Each species has the spin that is lowest in ωB97M-V, unless all three other functionals put another lower. PBE0, and r²SCAN more so, tend to spread a hole or an extra electron too widely, which makes such ions too stable. An anion counts only if it holds its electron, in ωB97M-V and at its own structure, since the energy of one that doesn't depends on the basis.", "CCSD(T)": "On BHandHLYP's determinant of the same state, in x2c-QZVPPall with diffuse s to f functions (on H, x2c-TZVPPall with diffuse s and p). The empty orbitals are cut to the natural ones with fillings over about 10⁻⁴, and MP2 adds the rest. The valence is correlated, with the outer core of groups 1 to 12 and the filled d shell of groups 13 and 14. It isn't extrapolated to a complete basis.", "shared_terms": "Every method's value includes the same spin–orbit shift, from two-component X2C with Boettger's screening, in a split-valence basis, with 30% exact and 70% non-collinear Slater exchange, whose spin part is scaled where a transition metal's spin would otherwise change. In tests that scaling itself lowered a state by up to 0.14 eV (2% of an ionisation energy), and which states had it isn't recorded. The shift can also miss much of a degenerate level's lowering, which matters most in small radicals of heavy metals. Adiabatic values and thresholds are for 0 K, with the same unscaled zero-point energies. Vertical ones have none. An affinity is positive where the anion lies below the neutral.", "neutrals_whose_search_was_refined_in_PBE0-D3(BJ)_in_dft": ["CO"]}, "checks_against_measurements": ["On 24 measured vertical ionisation energies of transition metals' compounds (d⁰ and d¹⁰ halides and oxides, metallocenes and two carbonyls), ωB97M-V is off by a mean of 0.22 eV (2.3%), which passes the limit of 5% that was set beforehand, as do its trends. It had no case like this one, so this counts as unchecked.", "On 23 measured adiabatic ionisation energies of transition metals' compounds (small oxides, carbonyls, Cp compounds and three monofluorides), ωB97M-V is off by a mean of 0.22 eV (2.9%), which passes the limit of 5% that was set beforehand, as do its trends. It had no case like this one, so this counts as unchecked.", "On 36 measured adiabatic electron affinities of transition metals' compounds (mostly oxides and carbonyls, with only two halides), ωB97M-V is off by a mean of 0.20 eV (9.8%), which passes the limit of 12% that was set beforehand, as do its trends. It had no case like this one, so this counts as unchecked.", "On 14 measured vertical detachment energies (two thirds of them of metal halides' closed-shell anions), ωB97M-V is off by a mean of 0.13 eV (2.7%), but that is too few to judge. It gave no value for 1 more. Its mean signed error is -2.0%, and its largest is 0.22 eV. Its differences between related molecules are 17% off, and 5 of the 5 that are clearly not zero have the right sign. The other methods' mean errors are PBE0-D3(BJ) 11.1% on 14, r²SCAN-D4 15.0% on 14, B2GP-PLYP-D3(BJ) 5.4% on 14, CCSD(T) 1.2% on 14.", "On 16 measured thresholds of dissociative ionisation (of halomethanes, three hydrides and three carbonyls), ωB97M-V is off by a mean of 0.25 eV (2.1%), which passes the limit of 3% that was set beforehand, as do its trends. It had no case like this one, so this counts as unchecked.", "Vertical affinities and the other thresholds have no check of their own."], "check_of_the_search": "120 of these molecules, of up to 25 atoms, were drawn at random and calculated again from other starts, with twice the search. Of 63 main-group ones, 59 kept their ionisation energies and adiabatic affinity within 0.05 eV (about 0.5% of an ionisation energy), and in 1 a value changed by over 0.2 eV or only one search found the ion. Of 57 with a transition metal, 54 kept their ionisation energies and adiabatic affinity within 0.05 eV (about 0.5% of an ionisation energy), and in none a value changed by over 0.2 eV or only one search found the ion.", "check_in_a_second_code": "Psi4 1.11 repeated ωB97M-V's single points for 56 small molecules drawn at random, from its own first guess and with no search for the electronic state. Of 99 adiabatic ionisation energies and affinities, 88 agree within 0.02 eV (about 0.2% of an ionisation energy, or 1% of an affinity), and 9 differ by over 0.1 eV. In 8 of those Psi4's total energies are the higher, as they would be if it stopped in a higher state. The median difference is 0.3 meV. ", "doubts": ["Some of these results are doubtful; see the notes after them."], "ionisation": {"vertical_ionisation_energy": {"eV": {"ωB97M-V": 7.19, "PBE0-D3(BJ)": 7.34, "r²SCAN-D4": 7.5, "B2GP-PLYP-D3(BJ)": 6.89, "CCSD(T)": 6.9}, "agreement": "They agree on its sign, and span 0.61 eV (8% of ωB97M-V's).", "of_which_eV": {"spin–orbit": 0.0}}, "adiabatic_ionisation_energy": {"eV": {"ωB97M-V": 6.63, "PBE0-D3(BJ)": 6.89, "r²SCAN-D4": 7.23, "B2GP-PLYP-D3(BJ)": 6.35, "CCSD(T)": 6.45}, "agreement": "They agree on its sign, and span 0.88 eV (13% of ωB97M-V's).", "of_which_eV": {"zero-point": 0.0, "spin–orbit": 0.0}}, "the_ion's_relaxation_from_the_neutral's_structure_in_ωB97M-V_eV": -0.56, "the_orbital_that_is_emptied_in_ωB97M-V": {"percent_on": {"Mn 3d": 39, "C 2p": 31, "O 2p": 18, "Mn 4s": 5}, "rms_radius_Å": 1.9, "without_that_electron_it_is_a": "sextet"}}, "attachment": {"vertical_electron_affinity": {"eV": {"ωB97M-V": 0.87, "PBE0-D3(BJ)": 1.07, "r²SCAN-D4": 1.3, "B2GP-PLYP-D3(BJ)": 0.63, "CCSD(T)": 0.83}, "agreement": "They agree on its sign, and span 0.67 eV (77% of ωB97M-V's).", "of_which_eV": {"spin–orbit": 0.0}}, "adiabatic_electron_affinity": {"eV": {"ωB97M-V": 1.24, "PBE0-D3(BJ)": 1.44, "r²SCAN-D4": 1.75, "B2GP-PLYP-D3(BJ)": 1.21, "CCSD(T)": 1.4}, "agreement": "They agree on its sign, and span 0.54 eV (44% of ωB97M-V's).", "of_which_eV": {"zero-point": 0.0, "spin–orbit": 0.0}}, "anion's_vertical_detachment_energy": {"eV": {"ωB97M-V": 1.77, "PBE0-D3(BJ)": 1.91, "r²SCAN-D4": 2.14, "B2GP-PLYP-D3(BJ)": 1.71, "CCSD(T)": 1.79}, "agreement": "They agree on its sign, and span 0.43 eV (24% of ωB97M-V's).", "of_which_eV": {"spin–orbit": 0.0}}, "the_ion's_relaxation_from_the_neutral's_structure_in_ωB97M-V_eV": -0.37, "the_extra_electron's_orbital_in_the_relaxed_anion_in_ωB97M-V": {"percent_on": {"C 2p": 44, "O 2p": 25, "Mn 3d": 25, "beyond the free atoms' filled and partly filled shells": 6}, "rms_radius_Å": 1.8, "without_that_electron_it_is_a": "quintet"}}, "breaking": {"a_threshold_is": "The least energy that an electron has to bring, for two parts at rest in their lowest forms. An ion can appear later than that, since no barrier or rate of breaking is calculated, and attachment happens only at the molecule's resonances, which aren't calculated either. A negative threshold means that the step gives out energy. To break a bond into neutrals or an ion pair, an electron usually has to excite the molecule first, which can take several eV more than the energy given. Only the breaks that are listed were calculated, and another, such as one within a ligand or the loss of H2 or HX, may need less.", "breaks": [{"parts": [{"species": "Mn(CO)2", "name": "dicarbonylmanganese", "spins": {"Mn(CO)2": "quartet", "Mn(CO)2⁺": "quintet", "Mn(CO)2⁻": "triplet"}, "in_ωB97M-V_eV": {"adiabatic ionisation energy": 6.16, "adiabatic electron affinity": 0.71}}, {"species": "H", "name": "hydrogen atom", "spins": {"H": "doublet", "H⁺": "singlet", "H⁻": "singlet"}, "in_ωB97M-V_eV": {"adiabatic ionisation energy": 13.45, "adiabatic electron affinity": 0.76}}], "thresholds": [{"bond dissociation energy at 0 K": "MnH(CO)2 → Mn(CO)2 + H", "eV": {"ωB97M-V": 2.74, "PBE0-D3(BJ)": 2.27, "r²SCAN-D4": 1.95, "B2GP-PLYP-D3(BJ)": 2.03, "CCSD(T)": 2.5}, "agreement": "They agree on its sign, and span 0.79 eV (29% of ωB97M-V's).", "of_which_eV": {"zero-point": -0.09, "spin–orbit": 0.0}}, {"dissociative ionisation": "e⁻ + MnH(CO)2 → Mn(CO)2⁺ + H + 2 e⁻", "eV": {"ωB97M-V": 8.9, "PBE0-D3(BJ)": 8.92, "r²SCAN-D4": 9.16, "B2GP-PLYP-D3(BJ)": 8.53, "CCSD(T)": 9.03}, "agreement": "They agree on its sign, and span 0.63 eV (7% of ωB97M-V's).", "of_which_eV": {"zero-point": -0.11, "spin–orbit": 0.0}, "dissociation_energy_of_MnH(CO)2⁺_into_these_in_ωB97M-V_eV": 2.27}, {"dissociative ionisation": "e⁻ + MnH(CO)2 → Mn(CO)2 + H⁺ + 2 e⁻", "eV": {"ωB97M-V": 16.19, "PBE0-D3(BJ)": 15.91, "r²SCAN-D4": 15.55, "B2GP-PLYP-D3(BJ)": 15.6, "CCSD(T)": 16.1}, "agreement": "They agree on its sign, and span 0.64 eV (4% of ωB97M-V's).", "of_which_eV": {"zero-point": -0.09, "spin–orbit": 0.0}, "dissociation_energy_of_MnH(CO)2⁺_into_these_in_ωB97M-V_eV": 9.57}, {"dissociative attachment": "e⁻ + MnH(CO)2 → Mn(CO)2⁻ + H", "eV": {"ωB97M-V": 2.03, "PBE0-D3(BJ)": 1.56, "r²SCAN-D4": 1.27, "B2GP-PLYP-D3(BJ)": 1.76, "CCSD(T)": 1.88}, "agreement": "They agree on its sign, and span 0.76 eV (37% of ωB97M-V's).", "of_which_eV": {"zero-point": -0.14, "spin–orbit": 0.0}, "dissociation_energy_of_MnH(CO)2⁻_into_these_in_ωB97M-V_eV": 3.27}, {"dissociative attachment": "e⁻ + MnH(CO)2 → Mn(CO)2 + H⁻", "eV": {"ωB97M-V": 1.98, "PBE0-D3(BJ)": 1.69, "r²SCAN-D4": 1.27, "B2GP-PLYP-D3(BJ)": 1.52, "CCSD(T)": 1.78}, "agreement": "They agree on its sign, and span 0.71 eV (36% of ωB97M-V's).", "of_which_eV": {"zero-point": -0.09, "spin–orbit": 0.0}, "dissociation_energy_of_MnH(CO)2⁻_into_these_in_ωB97M-V_eV": 3.22}, {"ion pair": "e⁻ + MnH(CO)2 → Mn(CO)2⁺ + H⁻ + e⁻", "eV": {"ωB97M-V": 8.13, "PBE0-D3(BJ)": 8.34, "r²SCAN-D4": 8.48, "B2GP-PLYP-D3(BJ)": 8.02, "CCSD(T)": 8.31}, "agreement": "They agree on its sign, and span 0.46 eV (6% of ωB97M-V's).", "of_which_eV": {"zero-point": -0.11, "spin–orbit": 0.0}}]}, {"parts": [{"species": "MnH(CO)", "name": "carbonylhydridomanganese", "spins": {"MnH(CO)": "quintet", "MnH(CO)⁺": "sextet", "MnH(CO)⁻": "quartet"}, "in_ωB97M-V_eV": {"adiabatic ionisation energy": 6.73, "adiabatic electron affinity": 0.76}}, {"species": "CO", "name": "carbon monoxide", "spins": {"CO": "singlet", "CO⁺": "doublet"}, "in_ωB97M-V_eV": {"adiabatic ionisation energy": 14.21}, "notes": ["No form of CO⁻ was found that holds its electron and lies less than 1 eV above CO, in ωB97X-D3(BJ) and without zero-point energy."]}], "thresholds": [{"bond dissociation energy at 0 K": "MnH(CO)2 → MnH(CO) + CO", "eV": {"ωB97M-V": 0.61, "PBE0-D3(BJ)": 0.75, "r²SCAN-D4": 0.89, "B2GP-PLYP-D3(BJ)": 0.67, "CCSD(T)": 0.65}, "agreement": "They agree on its sign, and span 0.28 eV (46% of ωB97M-V's).", "of_which_eV": {"zero-point": -0.04, "spin–orbit": 0.0}}, {"dissociative ionisation": "e⁻ + MnH(CO)2 → MnH(CO)⁺ + CO + 2 e⁻", "eV": {"ωB97M-V": 7.34, "PBE0-D3(BJ)": 7.64, "r²SCAN-D4": 8.04, "B2GP-PLYP-D3(BJ)": 7.07, "CCSD(T)": 7.18}, "agreement": "They agree on its sign, and span 0.97 eV (13% of ωB97M-V's).", "of_which_eV": {"zero-point": -0.06, "spin–orbit": 0.0}, "dissociation_energy_of_MnH(CO)2⁺_into_these_in_ωB97M-V_eV": 0.71}, {"dissociative ionisation": "e⁻ + MnH(CO)2 → MnH(CO) + CO⁺ + 2 e⁻", "eV": {"ωB97M-V": 14.83, "PBE0-D3(BJ)": 14.73, "r²SCAN-D4": 14.73, "B2GP-PLYP-D3(BJ)": 14.69, "CCSD(T)": 14.65}, "agreement": "They agree on its sign, and span 0.18 eV (1% of ωB97M-V's).", "of_which_eV": {"zero-point": -0.04, "spin–orbit": 0.0}, "dissociation_energy_of_MnH(CO)2⁺_into_these_in_ωB97M-V_eV": 8.2}, {"dissociative attachment": "e⁻ + MnH(CO)2 → MnH(CO)⁻ + CO", "eV": {"ωB97M-V": -0.15, "PBE0-D3(BJ)": 0.16, "r²SCAN-D4": 0.25, "B2GP-PLYP-D3(BJ)": 0.11, "CCSD(T)": -0.05}, "agreement": "They disagree on its sign, and span 0.40 eV (267% of ωB97M-V's).", "of_which_eV": {"zero-point": -0.07, "spin–orbit": 0.0}, "dissociation_energy_of_MnH(CO)2⁻_into_these_in_ωB97M-V_eV": 1.09}, {"ion pair": "e⁻ + MnH(CO)2 → MnH(CO)⁻ + CO⁺ + e⁻", "eV": {"ωB97M-V": 14.07, "PBE0-D3(BJ)": 14.13, "r²SCAN-D4": 14.08, "B2GP-PLYP-D3(BJ)": 14.13, "CCSD(T)": 13.95}, "agreement": "They agree on its sign, and span 0.18 eV (1% of ωB97M-V's).", "of_which_eV": {"zero-point": -0.07, "spin–orbit": 0.0}}]}], "notes": ["In ωB97M-V the lowest dissociative ionisation here is e⁻ + MnH(CO)2 → MnH(CO)⁺ + CO + 2 e⁻, at 7.34 eV. It's the lowest in the other methods too.", "In ωB97M-V the lowest dissociative attachment here is e⁻ + MnH(CO)2 → MnH(CO)⁻ + CO, at -0.15 eV. It's the lowest in the other methods too."]}, "structures": [{"species": "MnH(CO)2", "spin": "quintet", "⟨S²⟩_in_ωB97M-V": 6.21, "spins_relaxed": ["singlet", "triplet", "quintet"], "electronic_energies_of_other_low_spins_over_this_one_eV": {"triplet": {"ωB97M-V": 0.52, "PBE0-D3(BJ)": 0.36, "r²SCAN-D4": -0.08, "B2GP-PLYP-D3(BJ)": -0.12}}, "starts_relaxed": {"by the learned potential": 42, "by DFT": 18}, "in_ωB97X-D3(BJ)": {"parts": [{"part": "Mn", "count": 1, "Hirshfeld_charge_e": 0.19, "Hirshfeld_spin": 4.12}, {"part": "H", "count": 1, "distances_Å": {"Mn–H": 1.668}, "Hirshfeld_charge_e": -0.2, "Hirshfeld_spin": 0.02}, {"part": "CO", "count": 2, "distances_Å": {"Mn–C": 2.04}, "Hirshfeld_charge_e": 0.01, "Hirshfeld_spin": -0.07}], "angles_degrees": {"C–Mn–C": [96], "C–Mn–H": [132]}, "zero_point_energy_eV": 0.515, "harmonic_wavenumbers_cm⁻¹": "62 168 216 222 291 299 336 384 430 1669 2055 2181", "atoms_Å": "Mn 0.000 0.000 0.000; H 0.692 0.669 -1.362; C 0.739 -0.395 1.860; O 1.169 -0.607 2.889; C -1.876 -0.708 0.376; O -2.925 -1.099 0.566"}}, {"species": "MnH(CO)2⁺", "spin": "sextet", "⟨S²⟩_in_ωB97M-V": 8.76, "spins_relaxed": ["doublet", "quartet", "sextet"], "starts_relaxed": {"by the learned potential": 26, "by DFT": 14}, "in_ωB97X-D3(BJ)": {"parts": [{"part": "Mn", "count": 1, "Hirshfeld_charge_e": 0.59, "Hirshfeld_spin": 4.8}, {"part": "H", "count": 1, "distances_Å": {"Mn–H": 1.623}, "Hirshfeld_charge_e": -0.12, "Hirshfeld_spin": 0.04}, {"part": "CO", "count": 2, "distances_Å": {"Mn–C": 2.334}, "Hirshfeld_charge_e": 0.27, "Hirshfeld_spin": 0.08}], "angles_degrees": {"C–Mn–C": [104], "C–Mn–H": [128]}, "zero_point_energy_eV": 0.517, "harmonic_wavenumbers_cm⁻¹": "39 145 186 189 209 216 254 254 320 1839 2346 2347", "atoms_Å": "Mn 0.000 0.000 0.000; H 0.664 0.695 -1.307; C 0.994 -0.426 2.068; O 1.533 -0.596 3.028; C -2.174 -0.811 0.252; O -3.226 -1.173 0.298"}}, {"species": "MnH(CO)2⁻", "spin": "quartet", "⟨S²⟩_in_ωB97M-V": 4.56, "spins_relaxed": ["doublet", "quartet", "sextet"], "starts_relaxed": {"by the learned potential": 54, "by DFT": 22}, "in_ωB97X-D3(BJ)": {"parts": [{"part": "Mn", "count": 1, "Hirshfeld_charge_e": -0.09, "Hirshfeld_spin": 3.7}, {"part": "H", "count": 1, "distances_Å": {"Mn–H": 1.718}, "Hirshfeld_charge_e": -0.26, "Hirshfeld_spin": 0.01}, {"part": "CO", "count": 2, "distances_Å": {"Mn–C": 1.918}, "Hirshfeld_charge_e": -0.33, "Hirshfeld_spin": -0.36}], "angles_degrees": {"C–Mn–C": [75], "C–Mn–H": [143]}, "zero_point_energy_eV": 0.518, "harmonic_wavenumbers_cm⁻¹": "103 261 296 314 382 400 429 456 551 1456 1748 1959", "atoms_Å": "Mn 0.000 0.000 0.000; H 0.748 0.701 -1.378; C 0.329 -0.515 1.818; O 0.349 -0.886 2.927; C -1.658 -0.730 0.629; O -2.578 -1.203 1.176"}}], "notes_on_the_results": {"doubts": ["The methods disagree on the spin of MnH(CO)2: the triplet is lower in r²SCAN-D4 and B2GP-PLYP-D3(BJ), by up to 0.12 eV. The relaxed MnH(CO)2 is taken as the quintet in every method.", "In the reference determinant of B2GP-PLYP-D3(BJ), MnH(CO)2 is a mixture of spins (⟨S²⟩ is 6.59, against 6.00 for a pure quintet), which makes B2GP-PLYP-D3(BJ) less sure.", "In ωB97M-V, MnH(CO)2⁻ is a mixture of spins (⟨S²⟩ is 4.56, against 3.75 for a pure quartet), and no energy is corrected for that.", "In the reference determinant of CCSD(T), Mn(CO)2 is a mixture of spins (⟨S²⟩ is 4.17, against 3.75 for a pure quartet), which makes CCSD(T) and B2GP-PLYP-D3(BJ) less sure.", "The methods disagree on the spin of Mn(CO)2⁻: the quintet is lower in ωB97M-V, by up to 0.03 eV. The relaxed Mn(CO)2⁻ is taken as the triplet in every method.", "In ωB97M-V, Mn(CO)2⁻ is a mixture of spins (⟨S²⟩ is 3.42, against 2.00 for a pure triplet), and no energy is corrected for that.", "In the reference determinant of CCSD(T), MnH(CO) is a mixture of spins (⟨S²⟩ is 6.69, against 6.00 for a pure quintet), which makes CCSD(T) and B2GP-PLYP-D3(BJ) less sure.", "In ωB97M-V, MnH(CO)⁻ is a mixture of spins (⟨S²⟩ is 4.61, against 3.75 for a pure quartet), and no energy is corrected for that.", "In ωB97M-V, MnH(CO)2⁻ at the neutral's structure is a mixture of spins (⟨S²⟩ is 4.77, against 3.75 for a pure quartet), and no energy is corrected for that.", "In the reference determinant of CCSD(T), MnH(CO)2 at the anion's structure is a mixture of spins (⟨S²⟩ is 6.49, against 6.00 for a pure quintet), which makes CCSD(T) and B2GP-PLYP-D3(BJ) less sure."]}, "run_times": ["search over shapes, conformers and spins, with the learned potential OrbMol-v2, 3 runs (4 to 6 atoms): 15 to 23 s each on 4 vCPUs (AMD EPYC).", "ωB97X-D3(BJ) relaxations of a neutral species, with its vibrations, and its single points in four functionals and with spin–orbit coupling, and its ions at that structure, its Hartree–Fock orbitals and its dipole in small fields, in PySCF, 5 runs (1 to 6 atoms): 6 to 2,036 s each on 4 vCPUs (AMD EPYC).", "CCSD(T) in a quadruple-zeta basis, in PySCF, 12 runs (5 to 6 atoms): 380 to 1,123 s each on 16 vCPUs (AMD EPYC).", "search over the ions' shapes, conformers and spins, with the learned potential OrbMol-v2, 3 runs (4 to 6 atoms): 23 to 54 s each on 4 vCPUs (AMD EPYC).", "ωB97X-D3(BJ) relaxations of a cation, with its vibrations, and its single points in four functionals and with spin–orbit coupling, in PySCF, 5 runs (1 to 6 atoms): 4 to 1,020 s each on 4 vCPUs (AMD EPYC, Intel Xeon).", "ωB97X-D3(BJ) relaxations of an anion, with its vibrations, and its single points in four functionals and with spin–orbit coupling, in PySCF, 4 runs (1 to 6 atoms): 4 to 2,936 s each on 4 vCPUs (AMD EPYC).", "CCSD(T) in a quadruple-zeta basis, in PySCF, 5 runs (1 to 2 atoms): 4 to 11 s each on 4 vCPUs (AMD EPYC).", "CCSD(T) in a quadruple-zeta basis, in PySCF, 3 runs (4 atoms): 92 to 581 s each on 8 vCPUs (AMD EPYC, Intel Xeon).", "ωB97X-D3(BJ) relaxations of an anion, in PySCF (2 atoms): 14 s on 4 vCPUs (AMD EPYC)."]}